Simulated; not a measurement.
{"formula": "Cs2Cu2P6O18·8H2O", "space_group": "P-1", "property": "magnetic ordering temperature, exchange couplings and magnons", "method": {"name": "r²SCAN+U (U = 3 eV on Cu) fit to collinear orders' energies, with a classical Monte Carlo", "program": "The DFT code and UppASD 6.0.2", "known_error": "Our tests had too few crystals with such spins to give its error."}, "notes": ["These values belong to the calculated collinear order, which may well not be the real one, and another order would have others.", "The couplings are from the energies of collinear orders, with the relaxed crystal held. 14 runs were made, in cells of up to 104 atoms. The k-meshes have 12 to 18 points.", "Without a U, this fit gave KCuF₃ five times its measured temperature, so with spins on Cu its temperatures may be far too high.", "The model leaves out anisotropy, which can hold a collinear order against a small gain.", "The Curie–Weiss temperature is much rougher than an ordering temperature, and can have the wrong sign where couplings compete.", "A coupling's neighbours are the number of such pairs that an atom of its first site has, on average.", "With the same couplings, quantum spins S would have mean-field and Curie–Weiss temperatures (S + 1)/S times as large as these classical ones.", "With a U the couplings and magnons may still be too strong. Classical spins order too low, which can hide that in the temperature.", "An element's sites are numbered as they come in the structure.", "The remaining notes are on the crystal's structure and ground state.", "In our tests on ten oxides and oxychlorides of divalent Cu, the gap in r²SCAN with a U missed measured ones by 0.4 eV on average, and was from 1.0 too narrow to 0.4 too wide.", "r²SCAN+U can choose the wrong magnetic order, or give one to a crystal that really has none."], "caution": "Some of these results are doubtful; see the notes after them.", "structure": {"cell": {"a": 7.564, "b": 8.601, "c": 9.793, "alpha": 101.96, "beta": 91.25, "gamma": 106.33}, "sites": [["Cs", "2i", 0.2236, 0.4122, 0.828], ["Cu", "1a", 0, 0, 0], ["Cu", "1h", 0.5, 0.5, 0.5], ["H", "2i", 0.0352, 0.9038, 0.7445], ["H", "2i", 0.114, 1.0016, 0.2412], ["H", "2i", 0.1643, 0.7761, 0.0369], ["H", "2i", 0.1777, 0.3094, 0.4593], ["H", "2i", 0.2559, 0.8795, 0.9245], ["H", "2i", 0.3092, 0.1961, 0.4373], ["H", "2i", 0.3166, 0.3058, 0.1419], ["H", "2i", 0.3917, 0.16, 0.0741], ["P", "2i", 0.2214, 0.7268, 0.5541], ["P", "2i", 0.3021, 0.6498, 0.2589], ["P", "2i", 0.4906, 1.0008, 0.2824], ["O", "2i", 0.01, 0.0039, 0.7994], ["O", "2i", 0.0441, 0.7218, 0.6178], ["O", "2i", 0.139, 0.836, 0.9666], ["O", "2i", 0.1814, 0.6934, 0.388], ["O", "2i", 0.1879, 0.6372, 0.1293], ["O", "2i", 0.2949, 0.2994, 0.497], ["O", "2i", 0.3053, 0.2203, 0.0567], ["O", "2i", 0.3117, 0.0303, 0.3232], ["O", "2i", 0.3302, 0.6185, 0.5923], ["O", "2i", 0.3542, 0.9144, 0.5884], ["O", "2i", 0.3747, 0.5102, 0.2748], ["O", "2i", 0.4401, 0.9546, 0.8491], ["O", "2i", 0.48, 0.8115, 0.2825]], "relaxed_in": "r²SCAN+U (U = 3 eV on Cu)", "starting_structure": "a measured one from the Crystallography Open Database"}, "values": {"curie_temperature_K": null, "mean_field_temperature_K": null, "curie_weiss_temperature_K": -0.84, "model_keeps_the_order": false, "magnon_bandwidth_meV": null, "mean_spins_with_what_they_induce_μB": {"Cu1": 1.0, "Cu2": 1.0}, "chief_couplings": [{"pair": "Cu1–Cu2", "distance_Å": 6.17, "neighbours": 2, "J_meV": 0.0}, {"pair": "Cu1–Cu2", "distance_Å": 7.56, "neighbours": 2, "J_meV": 0.0}, {"pair": "Cu1–Cu2", "distance_Å": 7.62, "neighbours": 2, "J_meV": -0.01}, {"pair": "Cu1–Cu2", "distance_Å": 8.59, "neighbours": 2, "J_meV": 0.0}, {"pair": "Cu1–Cu1", "distance_Å": 7.56, "neighbours": 2, "J_meV": 0.0}, {"pair": "Cu2–Cu2", "distance_Å": 7.56, "neighbours": 2, "J_meV": -0.19}]}, "ground_state": {"method": "r²SCAN+U", "program": "dft", "energy_above_hull_meV_per_atom": 27, "magnetic_order": "ferromagnetic", "kind_of_order_is_decided_in_this_method": false}, "notes_on_the_results": {"notes": ["They are fitted to E = −Σ J e·e over pairs of unit vectors, so a positive J favours parallel spins. There are 7 couplings, out to 8.6 Å, which take in those of longer bonds. Of the couplings, 1 is too small to tell from none, and taken as none. The fit misses the energies by 0.00 meV per spin, where those energies span 0.22 meV per spin. One of the orders lies 0.22 meV per spin below the calculated order.", "All of one atom's couplings add up to: Cu1 −0.02, Cu2 −0.41 meV.", "Cooled in UppASD, the model ends in another collinear order, 0.22 meV per spin below this order. In that state the Cu2–Cu2 pairs at 7.56 Å that are parallel in this order have a mean cosine of −1.00, and the Cu1–Cu2 pairs at 7.62 Å that are parallel in this order have a mean cosine of −1.00.", "In a classical Monte Carlo (UppASD) the cooled state orders at 0.30 K, against 1.5 K in mean field. Since that state isn't the collinear order that was calculated, neither of its temperatures is given as a value. Many other orders have almost the same energy, and the order in which the simulated sample began may only be frozen in, so the Monte Carlo's figure is an upper bound.", "The remaining notes are on the crystal's structure and ground state.", "The magnetic order is undecided, since the lowest states are too close to rank with confidence.", "The gap depends on the order: in r²SCAN+U and on the same k-points, another state, with opposed spins and no net moment, has a gap that is 0.06 eV wider."]}, "run_times": {"this_property": ["r²SCAN+U single point, 14 runs (spin-polarised): from 19 s (52 atoms, 18 k-points) to 62 s (104 atoms, 12 k-points) on 16 vCPUs (AMD EPYC), summing to 9.9 min.", "UppASD, classical Heisenberg Monte Carlo temperature scan with the model's ground state (2 spins and 10 couplings per cell, supercells of some thousands of spins): 22 s on 16 vCPUs (Intel Xeon).", "Together these used 2.7 vCPU-hours."]}}